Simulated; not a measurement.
{"formula": "La6Co2In", "space_group": "C2/m", "property": "relaxed structure and formation energy", "method": {"name": "r²SCAN", "program": "our DFT code", "known_error": "On alloys and other crystals with few anions or none in our tests, it missed measured formation enthalpies by 0.05 eV per atom and volumes by 1.5% on average. Its competing phases and elements may have used any of our builds. Put on one zero, their energies agreed within 0.13 meV per atom in nine of ten, but about one magnetic run in fifty ended in another state."}, "notes": ["The hull is built from a list of measured and predicted phases of these elements, in the same method. Most of those were relaxed by a learned potential and then loosely by DFT, which in a few left the potential's cell as it was.", "In our tests the cohesive energies of 22 transition metals missed by 0.4 eV per atom on average, and a compound carries its elements' errors in proportion.", "The states at the Fermi level are averaged over about 0.1 eV.", "A label such as La1 counts that element's sites, in the structure's order.", "The formation energy is relative to double hcp La, ferromagnetic fcc Co (lower in r²SCAN than its usual form) and tetragonal In.", "r²SCAN puts the magnetic metals Cr, Fe and Co too low in energy beside many of their compounds, so one that has been made can seem unstable, most of all where that element is among its competing phases. In our tests, the formation energies of CoSb, Co₂P, Zr₂Co, HfCo₂, FeGe, FeSi and Cr₃Si lay about 0.1 to 0.2 eV per atom above measured ones, but those of Pt's alloys with Cr or Fe (CrPt₃, FePt, FePt₃ and Fe₃Pt) lay about as far below."], "values": {"formation_energy_eV_per_atom": -0.15, "energy_above_hull_meV_per_atom": 65, "cohesive_energy_eV_per_atom": 4.09, "band_gap_eV": 0.0, "states_at_fermi_level_per_eV_per_atom": 0.67, "unenhanced_sommerfeld_coefficient_mJ_per_K2_per_mol_of_atoms": 1.58, "density_g_per_cm3": 6.91, "volume_Å3_per_atom": 28.45, "magnetic_order": "none", "dimensions_of_bonding": 3, "is_polar": false, "nearest_neighbours_Å": {"La–Co": 2.32, "La–In": 3.46}, "neighbours": {"La1": "3 Co (1 at 2.77 and 2 at 2.98 Å), 8 La at 3.37 to 3.78 Å and 1 In at 3.46 Å", "La2": "1 Co at 2.32 Å, 3 In (2 at 3.49 and 1 at 3.59 Å) and 6 La (2 at 3.54, 2 at 3.66 and 2 at 3.68 Å)", "La3": "4 Co (2 at 3.10, 1 at 3.39 and 1 at 3.87 Å), 10 La at 3.37 to 4.09 Å and 2 In at 4.12 Å", "Co": "9 La (1 at 2.32, 6 at 2.77 to 3.39 and 2 at 3.87 to 3.98 Å) and 2 Co at 3.41 Å", "In": "12 La (8 at 3.46 to 3.59 and 4 at 4.12 Å)"}, "lowest_mixture_of_other_formulas": [{"formula": "La8CoIn3", "space_group": "P6_3mc", "share_of_atoms": 0.444, "formation_energy_eV_per_atom": -0.41, "structure_is_by_analogy": true}, {"formula": "La4Co", "space_group": "I4_1/amd", "share_of_atoms": 0.309, "formation_energy_eV_per_atom": -0.05, "structure_is_from": "Alexandria"}, {"formula": "LaCo", "space_group": "P6_3/mmc", "share_of_atoms": 0.247, "formation_energy_eV_per_atom": -0.07, "structure_is_from": "our own calculations"}], "energy_above_that_mixture_meV_per_atom": 65}, "structure": {"cell": {"a": 11.223, "b": 4.997, "c": 9.185, "beta": 96.26}, "sites": [["La", "4i", 0.0994, 0, 0.3706], ["La", "4i", 0.2945, 0, 0.8805], ["La", "4i", 0.3978, 0, 0.32], ["Co", "4i", 0.255, 0, 0.6268], ["In", "2a", 0, 0, 0]], "relaxed_in": "r²SCAN", "before_relaxation": {"source": "a calculated one from the Alexandria database", "space_group": "C2/m", "cell": {"a": 11.423, "b": 4.919, "c": 9.161, "beta": 95.29}, "sites": [["La", "4i", 0.1005, 0, 0.3686], ["La", "4i", 0.2946, 0, 0.8855], ["La", "4i", 0.3962, 0, 0.3203], ["Co", "4i", 0.2549, 0, 0.6179], ["In", "2a", 0, 0, 0]]}}, "repeats": [{"of": "relaxation and ground state", "report": ["VASP relaxed La₆Co₂In again in r²SCAN, from our DFT code's structure but with its own starting spins, with VASP's own PAW files and energies of the elements. Our DFT code's values are in brackets.", "It has space group C2/m, with a = 11.229 Å (11.223 Å), b = 4.980 Å (4.997 Å), c = 9.163 Å (9.185 Å), β = 96.14° (96.26°), and no atom shifted by more than 0.011 Å within the cell.", "Formation energy: −0.148 eV per atom (−0.150).", "Volume: 28.30 Å³ per atom (28.45).", "Gap: 0.00 eV (0.00)."], "run_times": {"this_calculation": ["The learned potential PET-OMat, finite-difference Hessian to precondition DFT's relaxation (9 atoms): 8 s on 4 vCPUs (AMD EPYC)."]}}], "notes_on_the_results": {"notes": ["DFT reaches this structure both by itself and after a learned potential has taken the relaxation's first steps. No distortion of lower symmetry was looked for, except any that an order of spins or orbitals brings, so the crystal may be unstable against one.", "Another structure of this formula, one built by analogy with a form of Sm₆Co₂In, in space group Immm, lies 22 meV per atom below the crystal. That structure has a formation energy of −0.172 eV per atom and 29.1 Å³ per atom, and is listed with 18 atoms in its primitive cell. On its own mesh of k-points, that structure's gap is zero in r²SCAN.", "No lower state came from starting with parallel or opposed spins. The first, coarse run had moments, which died in the relaxation."]}, "run_times": {"relaxation_and_ground_state": ["The learned potential PET-OMat, first guess at the structure, which DFT may not use (9 atoms): 7 s on 4 vCPUs (AMD EPYC).", "Our DFT code, r²SCAN single point, 6 runs (9 atoms): from 17 s (200 k-points, light settings) to 26 s (50 k-points, spin-polarised) on 4 vCPUs (AMD EPYC), summing to 2.1 min.", "Our DFT code, r²SCAN single point, 9 runs: from 12 s (9 atoms, 200 k-points, spin-polarised, light settings) to 52 s (18 atoms, 120 k-points, spin-polarised, light settings) on 16 vCPUs (AMD EPYC), summing to 4.2 min.", "Our DFT code, r²SCAN relaxation, 4 runs (9 atoms, spin-polarised): from 25 s (72 k-points, 8 steps) to 61 s (160 k-points, 9 steps) on 16 vCPUs (AMD EPYC), summing to 2.6 min.", "Our DFT code, r²SCAN single point with band energies (9 atoms, 200 k-points, bands at 242 k-points): 30 s on 16 vCPUs (AMD EPYC).", "Together these used 2.1 vCPU-hours."]}}